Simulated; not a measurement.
{"formula": "Cu2P7", "space_group": "C2/m", "property": "electric field gradients and quadrupole couplings", "method": {"name": "r²SCAN", "program": "dft", "known_error": "In our tests on 74 crystals, 83 quadrupole couplings of various elements lay typically 10% from the measured ones, and within 25% four times in five, though small ones can be far off."}, "notes": ["The gradients are for atoms at rest. Vzz is the tensor's principal value of largest size. A coupling is the size of eQVzz/h, for the isotope's tabulated quadrupole moment Q (Stone, IAEA, INDC(NDS)-0833, 2021). A site's number counts its element's sites in the structure's order."], "caution": "Some of these results are doubtful; see the notes after them.", "structure": {"cell": {"a": 12.646, "b": 7.243, "c": 14.646, "beta": 107.51}, "sites": [["Cu", "4i", 0.0337, 0, 0.3557], ["Cu", "4i", 0.1562, 0, 0.9669], ["Cu", "4i", 0.2813, 0, 0.5732], ["Cu", "4i", 0.3809, 0, 0.2061], ["P", "4i", 0.1042, 0, 0.796], ["P", "4i", 0.2233, 0, 0.4074], ["P", "4i", 0.3462, 0, 0.0442], ["P", "4i", 0.472, 0, 0.6445], ["P", "8j", 0.0192, 0.2538, 0.5781], ["P", "8j", 0.0924, 0.2646, 0.0181], ["P", "8j", 0.1195, 0.3425, 0.1692], ["P", "8j", 0.2017, 0.2422, 0.6225], ["P", "8j", 0.2053, 0.2346, 0.7758]], "relaxed_in": "r²SCAN", "starting_structure": "a calculated one from the Materials Project"}, "values": {"sites": {"Cu1": {"Vzz_1e21_V_per_m2": 1.99, "asymmetry": 0.98, "isotope": "63Cu", "quadrupole_coupling_size_MHz": 10.6, "highest_NQR_line_MHz": 6.07}, "Cu2": {"Vzz_1e21_V_per_m2": 1.27, "asymmetry": 0.96, "Vzz_axis": "along b", "isotope": "63Cu", "quadrupole_coupling_size_MHz": 6.73, "highest_NQR_line_MHz": 3.85}, "Cu3": {"Vzz_1e21_V_per_m2": 1.66, "asymmetry": 0.93, "Vzz_axis": "along b", "isotope": "63Cu", "quadrupole_coupling_size_MHz": 8.81, "highest_NQR_line_MHz": 5.0}, "Cu4": {"Vzz_1e21_V_per_m2": -2.59, "asymmetry": 0.13, "Vzz_axis": "towards a neighbouring P", "isotope": "63Cu", "quadrupole_coupling_size_MHz": 13.8, "highest_NQR_line_MHz": 6.9}, "P1": {"Vzz_1e21_V_per_m2": -9.54, "asymmetry": 0.92}, "P2": {"Vzz_1e21_V_per_m2": -10.4, "asymmetry": 0.78}, "P3": {"Vzz_1e21_V_per_m2": -9.77, "asymmetry": 0.82}, "P4": {"Vzz_1e21_V_per_m2": -9.75, "asymmetry": 0.6}, "P5": {"Vzz_1e21_V_per_m2": -8.01, "asymmetry": 0.17}, "P6": {"Vzz_1e21_V_per_m2": -7.83, "asymmetry": 0.12}, "P7": {"Vzz_1e21_V_per_m2": -9.62, "asymmetry": 0.33}, "P8": {"Vzz_1e21_V_per_m2": -7.7, "asymmetry": 0.1}, "P9": {"Vzz_1e21_V_per_m2": -8.59, "asymmetry": 0.06}}}, "ground_state": {"method": "r²SCAN", "program": "dft", "energy_above_hull_meV_per_atom": 0, "magnetic_order": "none"}, "notes_on_the_results": {"notes": ["By Löwdin's projections, Cu1's d orbitals hold 9.73 electrons, and dxy + dx²−y² − (dxz + dyz)/2 − dz² is +0.03, with z along the axis of Vzz; Cu3's d orbitals hold 9.72 electrons, and dxy + dx²−y² − (dxz + dyz)/2 − dz² is +0.02, with z along the axis of Vzz; Cu4's d orbitals hold 9.73 electrons, and dxy + dx²−y² − (dxz + dyz)/2 − dz² is +0.01, with z along the axis of Vzz. These counts move charge from anions to cations, so they compare only between sites with like neighbours, and to about 0.03 electron. A positive imbalance makes Vzz more positive, but uneven p orbitals, which aren't counted, often outweigh it.", "Where the asymmetry is near 1, Vzz's sign and axis say little.", "The remaining notes are on the crystal's structure and ground state.", "At its size, the gap in r²SCAN is typically 20 to 40% too narrow, by our tests, and can be under half the real one."]}, "run_times": {"this_property": ["r²SCAN single point with electric field gradients (36 atoms, 64 k-points): 17 s on 16 vCPUs (AMD EPYC).", "r²SCAN single point (36 atoms, 64 k-points): 26 s on 16 vCPUs (AMD EPYC).", "Together these used 11 vCPU-minutes."]}}